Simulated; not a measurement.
{"fragment": "H2", "formula": "H2", "face": "ScSi(010)", "about": "Part of a network of reactions for the thermal atomic layer deposition of ScSi on itself. The slab was cut from the crystal at rev-vdW-DF2's lattice (a = 3.975, b = 9.870, c = 3.658 Å), and is 7.6 Å thick, with its lowest 50% of atoms held and Sc and Si outermost. In rev-vdW-DF2 it had the lowest surface energy of 26 endings of 9 low-index faces that aren't polar, each in its smallest cell, at chemical potentials midway between those of the film's equilibria with its two neighbouring solids. In rev-vdW-DF2's tests of this slab with Cl, CO and an adatom, a finer k-mesh than the energies' moved an energy of adsorption by up to 0.01 eV (0.6%), a wider cell (where the site was the same) by 0.007 eV (0.3%), and more held layers by 0.02 eV (1.1%), where the percentages are of those energies' mean size. Its low work function can bring the program's warning of density in the vacuum, but 7.5 Å more vacuum moved the energies of HN(CH₃)₂, CH₃ and Br by at most 0.001 eV (0.1% of their binding).", "method": "Plane-wave PAW DFT. rev-vdW-DF2 made the structures and vibrations, from starts that learned potentials proposed, and r²SCAN+rVV10, optB88-vdW and RPBE are single points on those structures. optB88-vdW is close kin to rev-vdW-DF2, so their agreement shows little, and RPBE has no dispersion, so it binds large fragments too weakly. A star marks what is adsorbed. Each fragment is alone in its cell on a clean face, where a film that grows is crowded and rough. Energies are electronic, with no zero-point energy unless they say so. The slab is Sc32Si32, with its lowest 32 atoms held, in a cell of 1.16 nm² by 25 Å, with a dipole correction. Its k-mesh is 2×2 shifted for structures and 3×3 for energies, which are extrapolated from a Gaussian smearing of 0.2 eV. Each energy had a search for lower electronic states. rev-vdW-DF2's also tested for a magnet, and the other methods have spin only where it found one. Free molecules and solids were relaxed in rev-vdW-DF2 too, in cells and meshes of their own, and each method has one cutoff for them and the slab. Atoms count as bonded within 1.22 times the sum of their covalent radii plus 0.1 Å, and hollows of different stacking aren't told apart. Wavenumbers are with the slab held still, so by the reduced mass the stretch of a bond to one of its atoms is too low, by up to about half where that atom is much the lighter.", "search": "The learned potential PET-MAD relaxed 40 starts, which were made by bringing the free molecule down onto the face, so a form that lies behind a barrier isn't among them. It then tried 16 changes to the lowest. Another learned potential relaxed 48 more starts. DFT relaxed 5 of the proposed structures.", "known_errors": ["Against 9 binding energies of H, O and small molecules on Ru, Rh and Ir, derived from measurements, the mean absolute error was 0.33 eV (29% of the mean size) in rev-vdW-DF2, 0.49 (43%) in r²SCAN+rVV10, 0.33 (29%) in optB88-vdW and 0.29 (25%) in RPBE. In rev-vdW-DF2, all of them were too strong. RPBE's error is mostly that of NH₃ and two alkanes, which it binds too weakly or not at all. In rev-vdW-DF2, 7 differences between them of over 0.2 eV (0.61 on average) were 25% off, and 100% had the right sign. So rev-vdW-DF2 missed our pass mark (0.2 eV and 25%, with differences under 50% off and 85% right in sign). Trends between faces are barely tested. No measured case had a halogen, a precursor or a large ligand, or was on Mo or a compound.", "A random 75 early fragments were searched again, about three times as hard and from another seed. In rev-vdW-DF2 that found a state over 0.1 eV lower (3% of a mean formation energy) in 6 of them, by at most 0.8 eV. The larger ones among them had had about 50 to 65 starts on PET-MAD, where later ones have 112."], "adsorption_energy_eV": {"reaction": "H2(g) → H2*", "rev-vdW-DF2": -0.22, "r²SCAN+rVV10": -0.24, "optB88-vdW": -0.22, "RPBE": -0.05, "range": "0.19 eV, 104% of their mean size (0.02 eV without RPBE)", "signs": "agree"}, "desorption": {"about": "Whole, by detailed balance with an ideal gas, assuming that every collision sticks with no barrier, on 15 sites a nm². It may react sooner. The adsorbate's atoms vibrate harmonically on a rigid slab, with imaginary modes and those under 50 cm⁻¹ raised to that, which understates the entropy of what is loosely bound.", "°C": [200, 300, 400], "rev-vdW-DF2_zero_point_change_on_adsorbing_eV": 0.08, "free_energy_of_adsorption_at_10_Pa_eV": {"rev-vdW-DF2": [0.67, 0.84, 1.01], "r²SCAN+rVV10": [0.65, 0.82, 0.99], "optB88-vdW": [0.66, 0.84, 1.01], "RPBE": [0.83, 1.01, 1.18]}, "log10_rate_constant_per_s": {"rev-vdW-DF2": [11.9, 12.1, 12.3], "r²SCAN+rVV10": [11.7, 11.9, 12.1], "optB88-vdW": [11.8, 12.1, 12.2], "RPBE": [13.6, 13.6, 13.5], "range": [1.9, 1.7, 1.4], "range_without_RPBE": [0.2, 0.2, 0.2]}}, "in_rev-vdW-DF2": {"bonded": "H to 1 Sc (×2)", "bonds_to_the_slab_Å": {"H1–Sc(s)": [2.28], "H2–Sc(s)": [2.28]}, "own_bonds_Å": {"H1–H2": 0.78}, "bader_charge_e": -0.09, "bader_charges_e": {"H1": -0.04, "H2": -0.04}, "work_function_eV": {"clean": 2.93, "with_it": 2.88}, "d_band_centre_of_the_bonded_atoms_when_clean_eV": 1.38, "largest_move_of_a_slab_atom_Å": 0.02, "wavenumbers_cm-1": "139 154 165 472 884 3824", "structure_Å": "H1 0.00 0.00 2.27; H2 0.52 0.57 2.26; Sc(s) 0.26 0.28 0.02"}, "run_times": ["a search for a fragment's poses with the learned potential PET-MAD (66 atoms): 114 s on 16 vCPUs (AMD EPYC).", "relaxations with a learned potential, and not DFT (66 atoms): 5 s on one shared H100.", "rev-vdW-DF2 relaxation of a slab, 6 runs (64 to 66 atoms): 46 to 373 s each on 16 vCPUs (AMD EPYC, Intel Xeon).", "rev-vdW-DF2 single point on a slab, with a search for lower electronic states, 3 runs (64 to 66 atoms): 26 to 242 s each on 16 vCPUs (AMD EPYC, Intel Xeon).", "r²SCAN+rVV10 single point on a slab, with a search for lower electronic states, 2 runs (64 to 66 atoms): 99 to 121 s each on 16 vCPUs (AMD EPYC).", "optB88-vdW single point on a slab, with a search for lower electronic states, 2 runs (64 to 66 atoms): 27 to 34 s each on 16 vCPUs (AMD EPYC).", "RPBE single point on a slab, with a search for lower electronic states, 2 runs (64 to 66 atoms): 43 to 48 s each on 16 vCPUs (AMD EPYC, Intel Xeon).", "rev-vdW-DF2 force constants of an adsorbate by finite differences in the DFT code (66 atoms): 269 s on 16 vCPUs (Intel Xeon)."]}